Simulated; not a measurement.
{"formula": "La2MgPdO6", "space_group": "P2_1/c", "property": "relaxed structure and formation energy", "method": {"name": "r²SCAN", "program": "dft", "known_error": "On oxides and halides in our tests, it missed measured formation enthalpies by 0.07 eV per atom and volumes by 1% on average. Its competing phases and elements may have used one too. Put on one zero, their energies agreed within 0.13 meV per atom in nine of ten, but about one magnetic run in fifty ended in another state."}, "notes": ["A learned potential took the relaxation's first steps, and DFT finished it. No distortion of lower symmetry was looked for, except any that an order of spins or orbitals brings, so the crystal may be unstable against one.", "The hull is built from a list of measured and predicted phases of these elements, in the same method. Most of those were relaxed by a learned potential and then loosely by DFT, which in a few left the potential's cell as it was.", "In our tests the cohesive energies of 22 transition metals missed by 0.4 eV per atom on average, and a compound carries its elements' errors in proportion.", "A label such as O1 counts that element's sites, in the structure's order.", "Our list of phases has no other structure of this formula, so none was compared.", "In our tests on compounds of Rh, Ir, Pd, Pt or Au with oxygen or a halogen, the gap in r²SCAN was typically 30 to 50% narrower than HSE06's, which may itself be too wide."], "values": {"formation_energy_eV_per_atom": -2.706, "energy_above_hull_meV_per_atom": 0, "cohesive_energy_eV_per_atom": 5.78, "band_gap_eV": 2.09, "gap_is_direct": false, "least_direct_gap_eV": 2.1, "density_g_per_cm3": 6.79, "volume_Å3_per_atom": 12.35, "magnetic_order": "none", "dimensions_of_bonding": 3, "is_polar": false, "nearest_neighbours_Å": {"Pd–O": 2.0, "Mg–O": 2.05, "La–O": 2.41}, "neighbours": {"La": "10 O (8 at 2.41 to 2.80 and 2 at 3.15 to 3.20 Å) [2 more O at 3.37 to 3.38 Å]", "Mg": "6 O at 2.05 Å [MgO₆ octahedron]", "Pd": "6 O at 2.00 Å [PdO₆ octahedron]", "O1": "1 Pd at 2.00 Å, 1 Mg at 2.05 Å and 4 La (2 at 2.41 to 2.54 and 2 at 3.15 to 3.20 Å)", "O2": "1 Pd at 2.00 Å, 1 Mg at 2.05 Å and 3 La (1 at 2.44, 1 at 2.65 and 1 at 2.80 Å)", "O3": "1 Pd at 2.00 Å, 1 Mg at 2.05 Å and 3 La (1 at 2.44, 1 at 2.65 and 1 at 2.79 Å)"}, "shortest_distances_of_other_pairs_Å": {"La–Mg": 3.25, "La–Pd": 3.26, "La–La": 3.89, "Mg–Pd": 3.94}, "lowest_mixture_of_other_formulas": [{"formula": "La2O2(O2)", "space_group": "C2/m", "share_of_atoms": 0.35, "formation_energy_eV_per_atom": -3.141, "structure_is_by_analogy": true}, {"formula": "La2Pd2O5", "space_group": "P4_2/m", "share_of_atoms": 0.263, "formation_energy_eV_per_atom": -2.401, "structure_is_from": "the Materials Project"}, {"formula": "Mg6PdO8", "space_group": "Fm-3m", "share_of_atoms": 0.25, "formation_energy_eV_per_atom": -2.51, "structure_is_by_analogy": true}, {"formula": "La2Pd2O7", "space_group": "Fd-3m", "share_of_atoms": 0.138, "formation_energy_eV_per_atom": -2.019, "structure_is_from": "Alexandria"}], "energy_above_that_mixture_meV_per_atom": -71}, "structure": {"cell": {"a": 5.579, "b": 5.611, "c": 9.656, "beta": 125.22}, "sites": [["La", "4e", 0.2581, 0.0384, 0.7499], ["Mg", "2a", 0, 0, 0], ["Pd", "2d", 0.5, 0, 0.5], ["O", "4e", 0.1731, 0.017, 0.253], ["O", "4e", 0.2588, 0.71, 0.0429], ["O", "4e", 0.3346, 0.2156, 0.0433]], "relaxed_in": "r²SCAN", "before_relaxation": {"source": "a calculated one from the Alexandria database", "space_group": "P2_1/c", "cell": {"a": 5.607, "b": 5.718, "c": 9.724, "beta": 125.08}, "sites": [["La", "4e", 0.2606, 0.048, 0.7496], ["Mg", "2a", 0, 0, 0], ["Pd", "2d", 0.5, 0, 0.5], ["O", "4e", 0.1637, 0.0249, 0.2523], ["O", "4e", 0.2563, 0.7054, 0.0469], ["O", "4e", 0.3449, 0.2103, 0.048]]}}, "notes_on_the_results": {"notes": ["Through its 10 O, La shares faces with 2 La, 2 Mg and 2 Pd, edges with 4 La, 2 Mg and 2 Pd, and corners with 8 La. Through its 6 O, Mg shares faces with 4 La, edges with 4 La, and corners with 6 Pd. Through its 6 O, Pd shares faces with 4 La, edges with 4 La, and corners with 6 Mg.", "The formation energy is relative to double hcp La, hcp Mg, fcc Pd (ferromagnetic in r²SCAN, unlike the real metal; the moments lower that metal by about 10 meV per Pd atom) and O₂ molecules.", "The relaxed crystal is itself among the listed phases, one from Alexandria.", "No moments survive from a start with parallel spins.", "The band gap is indirect, from the zone-boundary point k = (0.5, 0.5, −0.5) to Γ. The least direct gap lies at the zone-boundary point k = (0.5, 0.5, −0.5). Here k is in the reciprocal axes of the conventional cell."]}, "run_times": {"relaxation_and_ground_state": ["The learned potential PET-MAD, first guess at the structure, which DFT may not use (20 atoms): 15 s on 4 vCPUs (AMD EPYC).", "r²SCAN single point (20 atoms, 36 k-points, spin-polarised): 22 s on 4 vCPUs (AMD EPYC).", "r²SCAN single point (20 atoms, 150 k-points): 9 s on 16 vCPUs (AMD EPYC).", "r²SCAN relaxation (20 atoms, 36 k-points, 6 steps): 9 s on 16 vCPUs (AMD EPYC).", "r²SCAN single point with band energies (20 atoms, 36 k-points, bands at 92 k-points): 12 s on 16 vCPUs (AMD EPYC).", "r²SCAN single point with band energies (20 atoms, 36 k-points, bands at 27 k-points): 20 s on 4 vCPUs (AMD EPYC).", "Together these used 12 vCPU-minutes."]}}